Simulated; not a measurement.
{"formula": "Ba2Fe(BO3)2", "space_group": "P-1", "property": "orbital make-up of the electronic states", "method": {"name": "r²SCAN+U (U = 2.5 eV on Fe), with Löwdin's projections of the states", "program": "our DFT code", "known_error": "In our tests on eleven compounds of Cr to Ni, VASP's U, which acts on other orbitals than our DFT code's, gave the d states 1 to 9 points more of the valence edge, in one made the lowest empty state another band's, and moved the d states' centre up by up to 0.4 eV and the anion's p down by up to 0.6 in the five where those were compared, while another choice of orbitals often changes a share by 10 to 60% of itself."}, "notes": ["Our DFT code projects the states on free atoms' orbitals, made orthogonal by Löwdin's method, and our own script averages over energy, so counts and shares are approximate.", "A shell's centre is the mean energy of the middle 80% of its filled states, over all its element's atoms, and its marks are the means around their 10% and 90% points. Its count includes its share of the bonds, so a formally empty shell has one too.", "What a shell has below the lowest energy that is counted, as in the 2s bands of N, O and F, is left out, so its count can be short.", "Energies are from the valence-band top, and states are counted down to −12 eV, or −17 for Ba 5p. A shell may have gaps between its marks, so its centre is a mean and needn't be a level. Weight in a distant band can pull a mark far out, and the centre too.", "The U lowers the filled states of the shell that it acts on and raises the empty ones, so these figures depend on its size.", "The shares of the highest filled and the lowest empty state are means over any states that are degenerate with them. Those within 0.3 eV can differ, since a flatter band nearby can outweigh that state.", "The rest of the states lies in shells that aren't named, such as most elements' outer s, or in no orbital, as between the atoms. Most metals' empty p shells aren't projected on, so their neighbours' counts and shares take in part of that weight.", "The empty d shell of Ba is projected on for the shares, and not for the counts.", "The d shell of Ba is wide enough to take in part of the neighbours' states, so its weight in the filled states can be too high.", "These states are calculated without spin–orbit coupling, which would split Ba 5p.", "The remaining notes are on the crystal's structure and ground state.", "In our tests on oxides, the gap in r²SCAN with a U missed measured ones by 0.5 eV on average, and was about as often too wide as too narrow.", "r²SCAN+U can choose the wrong magnetic order, or give one to a crystal that really has none."], "caution": "The crystal's structure or ground state is in some doubt; see the notes after the results.", "structure": {"cell": {"a": 5.308, "b": 5.427, "c": 6.29, "alpha": 113.44, "beta": 91.01, "gamma": 118.65}, "sites": [["Ba", "2i", 0.2146, 0.4286, 0.6799], ["Fe", "1a", 0, 0, 0], ["B", "2i", 0.4258, 0.8576, 0.2317], ["O", "2i", 0.2703, 0.9798, 0.7401], ["O", "2i", 0.2711, 0.5467, 0.189], ["O", "2i", 0.2757, 0.0129, 0.2421]], "relaxed_in": "r²SCAN+U (U = 2.5 eV on Fe)", "starting_structure": "a calculated one from the Alexandria database"}, "values": {"filled_shells": {"Ba 5p": {"electrons_per_atom": 5.9, "centre_eV": -11.96, "lower_mark_eV": -12.4, "upper_mark_eV": -10.4}, "Fe 3d": {"electrons_per_atom": 6.2, "centre_eV": -3.38, "lower_mark_eV": -6.1, "upper_mark_eV": -0.4}, "B 2p": {"electrons_per_atom": 1.0, "centre_eV": -5.52, "lower_mark_eV": -6.7, "upper_mark_eV": -3.9}, "O 2p": {"electrons_per_atom": 5.1, "centre_eV": -3.86, "lower_mark_eV": -6.8, "upper_mark_eV": -1.9}}, "shares_within_0.3_eV_of_the_valence_band_top_percent": {"Fe 3d": 86, "O 2p": 12, "Ba 5d": 1, "the rest": 1}, "shares_within_0.3_eV_of_the_conduction_band_bottom_percent": {"Fe 3d": 89, "Ba 5d": 4, "O 2p": 4, "B 2p": 1, "the rest": 2}, "shares_of_the_highest_filled_state_percent": {"Fe 3d": 82, "O 2p": 17, "Ba 5d": 1, "the rest": 1}, "shares_of_the_lowest_empty_state_percent": {"Fe 3d": 85, "Ba 5d": 6, "O 2p": 5, "B 2p": 3, "the rest": 2}}, "ground_state": {"method": "r²SCAN+U", "program": "our DFT code", "energy_above_hull_meV_per_atom": 0, "magnetic_order": "antiferromagnetic"}, "notes_on_the_results": {"notes": ["The highest energy at which Ba 5p holds most of the states is −11.38 eV, and the next band begins 3.15 eV above that.", "The remaining notes are on the crystal's structure and ground state.", "The lowest calculated mixture of competing phases rests on the fitted energy of Fe, with which that metal's compounds are usually off by 0.1 eV for each of its atoms, and seldom by over 0.3. Alloys and other metal-rich compounds of Fe are left out in r²SCAN+U, and one of them might lower the mixture.", "The electrons with a U may settle in several states, and this is the lowest that a search found in this cell."]}, "run_times": {"this_property": ["Our DFT code, r²SCAN+U single point with density of states, 2 runs (22 atoms, 80 k-points, 630-point k-mesh for the density of states, spin-polarised): 76 to 87 s each on 16 vCPUs (AMD EPYC).", "Of these, the runs added for the analysis of the shells (methods run: r²SCAN+U) used 20 vCPU-minutes.", "Of these, the runs added for the analysis of the band edges (methods run: r²SCAN+U) used 23 vCPU-minutes.", "A calculation may also rest on runs that weren't added for it."]}}